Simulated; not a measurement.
{"formula": "Y2MnZnC", "space_group": "P4/mmm", "property": "magnetic moments under pressure", "method": {"name": "r²SCAN, from cells of slightly less and more volume with the shape and atoms relaxed, at 0 K", "program": "dft", "known_error": "In our tests of r²SCAN on three strongly magnetic metals, the net moment's fall with pressure was within 12% of the measured one in two of them, but three times too small in YFe₂, and in 29 crystals whose d ln m/d ln V was 1 or more, another meta-GGA found no magnetic order in half, and typically differed by a factor of two in the rest."}, "notes": ["The remaining notes are on the crystal's structure and ground state.", "r²SCAN can give a metal moments that are too large, or that the real one lacks, and can choose the wrong order."], "structure": {"cell": {"a": 4.943, "c": 3.912}, "sites": [["Y", "2e", 0, 0.5, 0.5], ["Mn", "1a", 0, 0, 0], ["Zn", "1c", 0.5, 0.5, 0], ["C", "1b", 0, 0, 0.5]], "relaxed_in": "r²SCAN", "starting_structure": "a calculated one from the Alexandria database"}, "values": {"log_moment_slope_with_log_volume": 0.81, "hydrostatic_bulk_modulus_GPa": 87.0}, "ground_state": {"method": "r²SCAN", "program": "dft", "energy_above_hull_meV_per_atom": 0, "magnetic_order": "antiferromagnetic"}, "notes_on_the_results": {"notes": ["With 2% less and more volume (steps of 0.02 in ln V), and the shape and atoms relaxed, in the same magnetic order, the pressure changes by +1.81 and −1.67 GPa, which is a bulk modulus of 87.0 GPa. Each 1% of volume changes a by 0.34% and c by 0.33%.", "The integral of the spin density's size, which is 0.84 μB per atom, changes by −1.66% when squeezed and by +1.58% when stretched, so d ln m/d ln V is 0.81."]}, "run_times": {"this_property": ["r²SCAN relaxation in a fixed cell, 5 runs (10 atoms, 490 k-points, spin-polarised, 1 step): 14 to 16 s each on 16 vCPUs (AMD EPYC), summing to 77 s."]}}